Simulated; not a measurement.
{"formula": "Rb3MoF7", "space_group": "Cm", "property": "magnetic ordering temperature, exchange couplings and magnons", "method": {"name": "r²SCAN+U (U = 2.7 eV on Mo) fit to collinear orders' energies, with a classical Monte Carlo", "program": "The DFT code and UppASD 6.0.2", "known_error": "On oxides and fluorides with a U it was mostly too low, and came within a quarter of the measured ordering temperature for 7 of 9 in our first test but only 1 of 11 in a second, where it gave 0.1 to 2 times the measured one, and it was far too high for a ferromagnetic iodide."}, "notes": ["These values belong to the calculated collinear order, which may well not be the real one, and another order would have others.", "The couplings are from the energies of collinear orders, with the relaxed crystal held. 10 runs were made, in cells of up to 22 atoms. The k-meshes have 24 to 30 points.", "The remaining notes are on the crystal's structure and ground state.", "The gap in r²SCAN+U may be too narrow, but a U on Mo or W can also open a gap in a crystal that is really a metal.", "r²SCAN+U can choose the wrong magnetic order, or give one to a crystal that really has none."], "caution": "The crystal's structure or ground state is in some doubt; see the notes after the results.", "values": {"curie_temperature_K": null}, "structure": {"cell": {"a": 9.345, "b": 9.463, "c": 6.321, "beta": 134.06}, "sites": [["Rb", "2a", 0, 0, 0], ["Rb", "4b", 0.0379, 0.2588, 0.5596], ["Mo", "2a", 0.5183, 0, 1.0517], ["F", "2a", 0.2533, 0, 0.6224], ["F", "2a", 0.3569, 0, 0.1589], ["F", "2a", 0.6821, 0, 0.9479], ["F", "4b", 0.2233, 0.3766, 0.405], ["F", "4b", 0.447, 0.2044, 0.9232]], "relaxed_in": "r²SCAN+U (U = 2.7 eV on Mo)", "starting_structure": "a calculated one from the Alexandria database"}, "ground_state": {"method": "r²SCAN+U", "program": "dft", "energy_above_hull_meV_per_atom": 0, "magnetic_order": "ferromagnetic", "kind_of_order_is_decided_in_this_method": false}, "notes_on_the_results": {"notes": ["They are fitted to E = −Σ J e·e over pairs of unit vectors, so a positive J favours parallel spins. There are 5 couplings, out to 9.1 Å, which take in those of longer bonds. They have as many terms as there are energies, so nothing tests the fit. The spins are Mo 2.0 μB, by the orders' net moments.", "No coupling reaches 0.01 meV, so its spins are as good as free, and there are no values.", "The remaining notes are on the crystal's structure and ground state.", "The crystal's relaxation moved far from the starting structure.", "The magnetic order is undecided, since the lowest states are too close to rank with confidence.", "The gap depends on the order: in r²SCAN+U and on the same k-points, another state, with opposed spins and no net moment, has a gap that is 0.07 eV wider."]}, "run_times": {"this_property": ["r²SCAN+U single point, 8 runs (22 atoms, spin-polarised): from 6 s (24 k-points) to 21 s (30 k-points) on 16 vCPUs, summing to 1.9 min.", "r²SCAN+U single point, 2 runs (22 atoms, 24 k-points, spin-polarised): 40 to 52 s each on 4 vCPUs (Intel Xeon).", "Together these used 37 vCPU-minutes."]}}